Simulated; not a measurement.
{"formula": "In2AsP", "space_group": "P-4m2", "property": "lattice thermal conductivity", "of": {"temperature_K": 300}, "method": {"name": "the phonons' Boltzmann equation with three-phonon, four-phonon and isotope scattering, and wave-like tunnelling between branches, on forces from r²SCAN+rVV10", "program": "The DFT code, phono3py 4.13 and FourPhonon 1.3, with our own scripts for the force constants", "known_error": "In our test of r²SCAN near 300 K on 44 crystals that are bonded in three dimensions, it lay typically 13% above single crystals' measured values and 50% above polycrystals', and one in ten was off by a factor of 2."}, "notes": ["As and P are ordered here on sites with like surroundings, over which a real sample may mix them at random. The conductivity is the ordered model's. Scattering by disorder is left out, so the disordered alloy's may be several times lower, above all where it mixes unlike masses.", "The conductivity is a mean over directions, for the perfect lattice as it is at 0 K, whether or not that survives to this temperature.", "The force constants were fitted to the forces in 128 randomly displaced supercells, with Born charges found by perturbation theory with r²SCAN.", "The strongest bonds set the cubic forces' share, which says little of a loosely held atom.", "The carriers' medians are weighted by the heat that each mode carries, and that of the free path needn't be the product of the other two. These medians follow whichever modes still carry the heat, so more scattering can raise them.", "Branches are counted from the lowest at each wavevector.", "The phonons' mesh has 3,757 wavevectors, and a listed mode's share of the heat is that of all its equivalent wavevectors together. The modes nearest Γ also stand for the longer waves that the mesh misses, so their shares, and those of the lowest frequencies, depend on the mesh. The four-phonon rates are sampled at random, so the lifetime and share of a mode that is scattered mostly that way can be far off.", "The grains' walls are taken to scatter every phonon.", "Wavevectors q are in the reciprocal axes of the conventional cell."], "caution": "The crystal's structure or ground state is in some doubt; see the notes after the results.", "values": {"conductivity_W_per_m_K": 38, "conductivity_by_axis_W_per_m_K": {"a": 39, "b": 39, "c": 36}, "isotopically_pure_conductivity_W_per_m_K": 38, "conductivity_in_100_nm_grains_W_per_m_K": 8.0, "lattice_thermal_diffusivity_mm2_per_s": 26, "isochoric_heat_capacity_MJ_per_m3_K": 1.44, "heat_carriers": {"median_free_path_nm": 950, "median_speed_km_per_s": 2.4, "median_lifetime_ps": 400, "percent_of_heat_capacity_that_carries_half_the_heat": 0.64}, "frequency_below_which_heat_is_carried_cm-1": {"50%": 36, "90%": 65}, "percent_of_heat_by_frequency_cm-1": {"0 to 30": 25, "30 to 40": 37, "40 to 50": 19, "50 to 60": 8, "60 to 70": 3, "70 to 80": 2, "80 to 90": 1, "90 to 100": 1, "over 100": 4}, "percent_of_heat_by_branch": {"1": 26, "2": 32, "3": 32, "4": 3, "5": 6, "6": 0, "7 to 12": 0}, "modes_that_carry_the_most_heat": [{"branch": 3, "at": "q = (1/17, 0, 1/13)", "equivalent_wavevectors": 8, "frequency_cm-1": 31, "speed_km_per_s": 4.8, "lifetime_ps": 1100, "percent_of_heat": 8.4}, {"branch": 3, "at": "q = (1/17, 1/17, 1/13)", "equivalent_wavevectors": 8, "frequency_cm-1": 36, "speed_km_per_s": 4.3, "lifetime_ps": 770, "percent_of_heat": 4.4}, {"branch": 3, "at": "q = (1/17, 1/17, 0)", "equivalent_wavevectors": 4, "frequency_cm-1": 28, "speed_km_per_s": 4.2, "lifetime_ps": 1000, "percent_of_heat": 3.2}, {"branch": 3, "at": "q = (1/17, 0, 0)", "equivalent_wavevectors": 4, "frequency_cm-1": 22, "speed_km_per_s": 4.6, "lifetime_ps": 720, "percent_of_heat": 3.2}, {"branch": 2, "at": "q = (2/17, 1/17, 2/13)", "equivalent_wavevectors": 16, "frequency_cm-1": 33, "speed_km_per_s": 2.6, "lifetime_ps": 710, "percent_of_heat": 2.4}, {"branch": 2, "at": "q = (2/17, 1/17, 1/13)", "equivalent_wavevectors": 16, "frequency_cm-1": 27, "speed_km_per_s": 2.6, "lifetime_ps": 560, "percent_of_heat": 1.9}, {"branch": 3, "at": "q = (2/17, 1/17, 0)", "equivalent_wavevectors": 8, "frequency_cm-1": 45, "speed_km_per_s": 4.1, "lifetime_ps": 400, "percent_of_heat": 1.8}, {"branch": 2, "at": "q = (3/17, 1/17, 1/13)", "equivalent_wavevectors": 16, "frequency_cm-1": 35, "speed_km_per_s": 2.4, "lifetime_ps": 490, "percent_of_heat": 1.3}], "heat_capacity_weighted_anharmonic_linewidth_percent_of_frequency": 0.82, "cubic_forces_at_classical_thermal_displacements_percent_of_harmonic": 18, "four_phonon_percent_of_heat_carrying_phonons_scattering": 32, "tunnelling_percent_of_conductivity": 0}, "structure": {"cell": {"a": 4.231, "c": 5.98}, "sites": [["In", "2g", 0, 0.5, 0.2578], ["As", "1a", 0, 0, 0], ["P", "1c", 0.5, 0.5, 0.5]], "relaxed_in": "r²SCAN+rVV10", "starting_structure": "a calculated one from the Materials Project"}, "ground_state": {"method": "r²SCAN+rVV10", "program": "dft", "energy_above_hull_meV_per_atom": 5, "magnetic_order": "none"}, "notes_on_the_results": {"notes": ["The conductivity would be 59% higher without four-phonon scattering, and unchanged in the relaxation-time approximation.", "Our own correction for the longest sound waves, which phono3py's mesh samples poorly, gives 11% of the conductivity.", "A separate calculation of its harmonic spectrum, by frozen waves, found no imaginary mode at its own wavevectors.", "The remaining notes are on the crystal's structure and ground state.", "At its size, the gap in r²SCAN+rVV10 is typically 20 to 40% too narrow, by our tests, and can be under half the real one."]}, "run_times": {"this_property": ["Drawing of randomly displaced supercells: 1 s on 4 vCPUs (Intel Xeon).", "r²SCAN+rVV10 single point, 40 runs: from 6 s (32 atoms, 2×2×2 k-mesh) to 20 s (32 atoms, 3×3×3 k-mesh) on 16 vCPUs (AMD EPYC), summing to 7.1 min.", "r²SCAN+rVV10 single point, 92 runs: from 6 s (16 atoms, 2×2×2 k-mesh) to 24 s (24 atoms, 12 k-points) on 4 vCPUs (AMD EPYC), summing to 24 min.", "r²SCAN DFPT permittivity and Born charges with their ground state (4 atoms, 392 k-points, further k-points of its own for the field's response): 71 s on 4 vCPUs (AMD EPYC).", "phono3py and FourPhonon, phonon Boltzmann transport with three-phonon scattering and randomly sampled four-phonon processes, after a fit of force constants to given forces (4 atoms, 3,757 three-phonon q-points): 2.0 min on 16 vCPUs (AMD EPYC).", "Together these used 4.1 vCPU-hours."]}}